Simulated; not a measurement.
{"formula": "CuAuS", "space_group": "Cmcm", "property": "lattice thermal conductivity", "of": {"temperature_K": 600}, "method": {"name": "the phonons' Boltzmann equation with three-phonon, four-phonon and isotope scattering, and wave-like tunnelling between branches, on forces from r²SCAN", "program": "The DFT code, phono3py 4.13 and FourPhonon 1.3, with our own scripts for the force constants", "known_error": "In our tests near 300 K, some in PBEsol, crystals that were too anharmonic for this method or had imaginary modes came out at 0.3 to 4 times the measured value."}, "notes": ["Cu and Au are ordered here on sites with like surroundings, over which a real sample may mix them at random. The conductivity is the ordered model's. Scattering by disorder is left out, so the disordered alloy's may be several times lower, above all where it mixes unlike masses.", "Wavevectors q are in the reciprocal axes of the conventional cell.", "The values leave out spin–orbit coupling.", "The remaining notes are on the crystal's structure and ground state.", "r²SCAN puts Cu's and Ag's filled d levels too high, so such a compound's gap is typically 0.6 to 1.1 eV too narrow, and can close."], "caution": "Some of these results are doubtful; see the notes after them.", "values": {"conductivity_W_per_m_K": null}, "structure": {"cell": {"a": 4.121, "b": 8.576, "c": 6.991}, "sites": [["Cu", "4c", 0, 0.2377, 0.25], ["Au", "4a", 0, 0, 0], ["S", "4c", 0, 0.8218, 0.25]], "relaxed_in": "r²SCAN", "starting_structure": "a calculated one from the Alexandria database"}, "ground_state": {"method": "r²SCAN", "program": "dft", "energy_above_hull_meV_per_atom": 40, "magnetic_order": "none"}, "notes_on_the_results": {"notes": ["The conductivity isn't settled, since in displacements as large as thermal motion's at 600 K the cubic forces are 32.5% of the harmonic ones, and we trust force constants of the lattice at rest only up to 30%. The fitted force constants give no imaginary phonon.", "Its phonons' widths are on average 9.9% of their frequencies, where we trust this perturbation theory only up to 8%. Without four-phonon scattering, whose calculated rates are unsure once they are so high, the mean width would be 3.4%. The solution itself came to 1.34 W/(m K), as a mean over directions. That and the figures below may be far off, and count as no values. In our tests, crystals that were too anharmonic mostly came out at 0.4 to 0.9 times their measured conductivities, but CuI at 4 times. The force constants were fitted to the forces in 156 randomly displaced supercells, with Born charges found by perturbation theory with r²SCAN.", "By direction, the solution came to 1.89 W/(m K) along a, 0.78 along b and 1.37 along c.", "The heat capacity is 1.97 MJ/(m³ K). In displacements as large as classical thermal motion's, the cubic forces are 33% of the harmonic ones. The strongest bonds set that figure, which says little of a loosely held atom. Over all the modes, most of which carry little heat, the phonons' widths are on average 9.9% of their frequencies, and would be 3.4% without four-phonon scattering. Four-phonon collisions make 33% of the scattering of those that carry the heat.", "Half of the heat is carried by phonons below 33 cm⁻¹, and nine tenths below 151, in a spectrum that reaches 399 and whose widest gap runs from 212 to 315. Half is carried by free paths of over 7.6 nm, in modes that hold 2.5% of the heat capacity. Half is carried by phonons that are faster than 1.8 km/s, and half by those that live longer than 3.9 ps. These medians follow whichever modes still carry the heat, so more scattering can raise them. Those figures are of the mean over directions. In the worst one, half of the heat is carried by modes that hold 0.45% of the heat capacity, and the carriers' velocities have a median component that way of 1.0 km/s, and their lifetimes a median of 8.3 ps. In the best, those are 1.3%, 2.4 km/s and 3.2 ps.", "By frequency, in steps of 20 cm⁻¹ from zero, the shares of the heat are 24, 40, 16, 5, 2, 1, 0, 3 and 4%, with 4% above 180. By branch, counted from the lowest at each wavevector, the first 6 carry 24, 28, 19, 7, 2 and 4%, and the other 12 together 16%.", "These are the 8 modes with the largest shares of the heat on this mesh of 2,142 wavevectors, each with its number of equivalent wavevectors, its frequency, speed and lifetime, and their joint share: branch 2 at q = (1/17, 0, 1/9), ×4, 13 cm⁻¹, 1.8 km/s, 61 ps, 1.7%; branch 3 at q = (1/17, 0, 0), ×2, 19 cm⁻¹, 3.5 km/s, 29 ps, 1.5%; branch 2 at q = (1/17, 1/7, 1/9), ×8, 17 cm⁻¹, 2.1 km/s, 21 ps, 1.4%; branch 2 at q = (1/17, 1/7, 2/9), ×8, 19 cm⁻¹, 2.7 km/s, 16 ps, 1.4%; branch 3 at q = (0, 1/7, 0), ×2, 18 cm⁻¹, 3.2 km/s, 23 ps, 1.3%; branch 3 at q = (0, 0, 1/9), ×2, 17 cm⁻¹, 3.1 km/s, 21 ps, 1.0%; branch 2 at q = (1/17, 1/7, 0), ×4, 12 cm⁻¹, 1.6 km/s, 44 ps, 1.0%; branch 2 at q = (2/17, 0, 1/9), ×4, 15 cm⁻¹, 2.2 km/s, 30 ps, 0.9%. The modes nearest Γ also stand for the longer waves that the mesh misses, so their shares, and those of the lowest frequencies, depend on the mesh. The four-phonon rates are sampled at random, so the lifetime and share of a mode that is scattered mostly that way can be far off.", "It would be 53% higher without four-phonon scattering, the same with one isotope of each element, and the same by relaxation times, which treat every collision as resisting the flow. Tunnelling between modes gives 12% of it, or 0.16 W/(m K), which is left out of the shares of the heat above. Our own correction for the longest sound waves, which phono3py's mesh samples poorly, gives 6% of the conductivity. In grains of 100 nm, whose walls scatter every phonon, it is 1.18 W/(m K), or 88% as much. That includes 0.16 W/(m K) of tunnelling, which was calculated again with the walls' scattering added to the modes' widths. Of the heat in those grains, tunnelling aside, half is carried below 35 cm⁻¹ and nine tenths below 159, and the lowest three branches carry 67%. With tunnelling, the conductivity within such a grain is 1.67 W/(m K) along a, 0.65 along b and 1.21 along c. Tunnelling isn't calculated again for the mean values without four-phonon scattering and with one isotope of each element, but is held at 0.16 W/(m K).", "By the fitted force constants, the lowest optical mode at Γ is 30 cm⁻¹, moving the atoms mostly along a, with 68% of its kinetic energy on Cu and 32% on S; and the lowest mode of the waves that double the cell, at q = (0, 0, 1/2), is 15 cm⁻¹, moving the atoms mostly along a, with 51% of its kinetic energy on Au, 33% on Cu and 16% on S. Under 40 cm⁻¹ the fit can be off by tens of cm⁻¹, and can hide a weak instability. A mode can be low because its atoms are heavy, so these shares needn't show which atom is held most loosely.", "At 600 K its phonons are strongly damped. Heat then also shifts their frequencies, which is left out, and can change the value by a third or more.", "A separate calculation of its harmonic spectrum, by frozen waves, found no imaginary mode at its own wavevectors."]}, "run_times": {"this_property": ["Drawing of randomly displaced supercells: 1 s on 4 vCPUs (AMD EPYC).", "r²SCAN single point, 148 runs: from 8 s (18 atoms, 16 k-points) to 32 s (30 atoms, 12 k-points) on 4 vCPUs (AMD EPYC), summing to 46 min.", "r²SCAN single point, 12 runs (30 atoms): from 9 s (16 k-points) to 19 s (3×3×3 k-mesh) on 16 vCPUs (AMD EPYC), summing to 2.5 min.", "r²SCAN DFPT permittivity and Born charges with their ground state (6 atoms, 192 k-points, 756-point k-mesh for the density and further k-points of its own for the field's response): 50 s on 16 vCPUs (AMD EPYC).", "phono3py and FourPhonon, phonon Boltzmann transport with three-phonon scattering and randomly sampled four-phonon processes, after a fit of force constants to given forces (6 atoms, 2,142 three-phonon q-points): 4.6 min on 16 vCPUs (AMD EPYC).", "Together these used 5.2 vCPU-hours."]}}